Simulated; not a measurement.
{"material": "ZrO2 with Y on 6.25% of the cation sites and H on 3.12% of the anion sites, stress-free", "wanted": "its permittivity, stiffness and piezoelectric constants", "series": ["ZrO2 with 2 Y on cation sites and 2 X on anion sites, in a cell of 32 formula units, stress-free: the element X changes", "Fluorite oxides with 2 Y on cation sites and 2 H on anion sites, in a cell of 32 formula units, stress-free: the host changes", "ZrO2 with 2 X on cation sites and 2 H on anion sites, in a cell of 32 formula units, stress-free: the element X changes", "ZrO2 with n Y on cation sites and n H on anion sites, in a cell of 32 formula units, stress-free: the number n changes"], "method": "Plane-wave PAW DFT in our DFT code, at 0 K, in a neutral periodic cell of 32 formula units, Zr30Y2O62H2, with a smooth cutoff centred at 570 eV (510 in HSE06). Structures were searched with the learned potential PET-MAD, and relaxed on the forces of r²SCAN+rVV10. The cations are in one fixed quasi-random arrangement. Vacancies and guest anions are on the lowest sites that a search of each stress-free phase found. The search for the tetragonal phase leans against forms in which Hf and Zr lose their eighth bond, so such a form can lie lower. The cell's edges are relaxed and its angles held, but for the monoclinic one. Values in r²SCAN, PBEsol, LDA and HSE06 are each relaxed again in that functional, on its own lattice. Gaps are between the last filled and the first empty level on four k-points that include Γ, after a search for lower electronic states. Optical permittivities and Born charges are by perturbation theory, on k-points that our DFT code refines. The ions' harmonic response, the stiffness and the Berry phases are by finite differences on the k-point (¼, ¼, ¼), and in HSE06 on those four points.", "definitions": "Permittivities are relative and at fixed strain, stiffnesses are at fixed field, and piezoelectric constants are the proper ones. All are those of one domain, with no part from moving walls, hopping defects or a change of phase. Axes 1, 2 and 3 are x, y and z, which lie along or near each cell's a, b and c. In the polar phase a is the long axis, and c points along the polarisation as counted from the fluorite structure. The tetragonal phase has a cell like the fluorite's, and its fourfold axis is that of its largest shift, which is usually a. d33f is along c, with the plane across it clamped. A mean is a third of the trace. The effective polar frequency is that at which one vibration with all the Born charges' strength would give the ions' part of the permittivity. The shifts are means along axis 3, for a field or a strain along it, and linearity is tested only there. Coordinations are Hoppe's effective ones.", "known_errors": ["Mean errors of r²SCAN+rVV10 against measurements at room temperature, with marks that were set beforehand: monoclinic and polar fluorites' static permittivity, 17% on 4 values (mark 25%); bulk yttria-stabilised zirconia's static permittivity, 21% on 4 values (mark 20%) and 44% on 1 change with doping, which misses; doped tetragonal and cubic films' static permittivity, 41% on 6 values (mark 25%), which misses; yttria-stabilised zirconia's optical permittivity, 9% on 1 value (mark 10%).", "For HfO2 and its alloys alone, the sizes were off by these amounts: static permittivity −31 to +145% (8 values).", "For ZrO2 and its alloys alone, the sizes were off by these amounts: static permittivity −11 to +27% (6 values); optical permittivity +9% (1 value).", "Laboratories differ by up to about half on these permittivities. Stiffnesses, piezoelectric constants, strained films and uncompensated vacancies weren't checked against measurements.", "Against denser k-meshes, in one or two doped cells, the semilocal permittivities, stiffnesses and e33 moved by 0.2% at most, and the shears' e by under 2%, but the one k-point splits tetragonal HfO2's two equal principal values by up to 6%.", "In 16 polar cells VASP, along our DFT code's patterns of shifts, differed on average by 2.9% in the ions' part of ε33, 3.7% in e33 and 0.6% in C33.", "In 3 doped hafnias, the standard deviation between two or three quasi-random arrangements was 0 to 2% in the monoclinic phase's mean static permittivity, 1 to 5% in the polar one's, 18 to 39% in the tetragonal one's and 7 to 43% in e33.", "In 5 doped zirconias, the standard deviation between two or three quasi-random arrangements was 0 to 1% in the monoclinic phase's mean static permittivity, 1 to 10% in the polar one's, 2 to 7% in the tetragonal one's and 3 to 32% in e33."], "phases": {"polar orthorhombic (Pca2₁)": {"mean_static_permittivity": {"r²SCAN+rVV10": 24.7, "r²SCAN": 25.5, "PBEsol": 25.9, "LDA": 24.3, "HSE06": 24.5}, "static_permittivity_11_22_33": {"r²SCAN+rVV10": [20.8, 25.9, 27.3], "r²SCAN": [21.3, 27.0, 28.1], "PBEsol": [22.0, 27.8, 28.0], "LDA": [20.7, 25.8, 26.3], "HSE06": [20.5, 25.9, 27.0]}, "mean_optical_permittivity": {"r²SCAN+rVV10": 5.01, "r²SCAN": 4.98, "PBEsol": 5.46, "LDA": 5.45, "HSE06": 4.65}, "e33_C_per_m2": {"r²SCAN+rVV10": -1.55, "r²SCAN": -1.36, "PBEsol": -1.45, "LDA": -1.68, "HSE06": -1.26}, "e31_C_per_m2": {"r²SCAN+rVV10": -1.44, "r²SCAN": -1.69, "PBEsol": -1.32, "LDA": -0.97, "HSE06": -1.75}, "e32_C_per_m2": {"r²SCAN+rVV10": -1.8, "r²SCAN": -1.78, "PBEsol": -1.68, "LDA": -1.63, "HSE06": -1.68}, "e15_C_per_m2": {"r²SCAN+rVV10": -0.2, "r²SCAN": -0.25, "PBEsol": -0.2, "LDA": -0.12, "HSE06": -0.27}, "e24_C_per_m2": {"r²SCAN+rVV10": 0.68, "r²SCAN": 0.68, "PBEsol": 0.73, "LDA": 0.73, "HSE06": 0.6}, "d33_pm_per_V": {"r²SCAN+rVV10": -2.6, "r²SCAN": -1.8, "PBEsol": -2.5, "LDA": -3.5, "HSE06": -1.5}, "d31_pm_per_V": {"r²SCAN+rVV10": -1.9, "r²SCAN": -3.3, "PBEsol": -1.7, "LDA": -0.1, "HSE06": -3.7}, "d32_pm_per_V": {"r²SCAN+rVV10": -3.2, "r²SCAN": -3.0, "PBEsol": -3.1, "LDA": -3.0, "HSE06": -2.6}, "d15_pm_per_V": {"r²SCAN+rVV10": -2.4, "r²SCAN": -3.2, "PBEsol": -2.5, "LDA": -1.4, "HSE06": -3.5}, "d24_pm_per_V": {"r²SCAN+rVV10": 8.1, "r²SCAN": 8.2, "PBEsol": 9.2, "LDA": 8.8, "HSE06": 6.9}, "d33f_pm_per_V": {"r²SCAN+rVV10": -4.26, "r²SCAN": -3.67, "PBEsol": -4.11, "LDA": -4.6, "HSE06": -3.29}, "C11_C22_C33_GPa": {"r²SCAN+rVV10": [361, 376, 367], "r²SCAN": [340, 375, 371], "PBEsol": [350, 365, 356], "LDA": [384, 383, 367], "HSE06": [339, 391, 386]}, "C23_C13_C12_GPa": {"r²SCAN+rVV10": [125, 109, 143], "r²SCAN": [124, 101, 132], "PBEsol": [124, 110, 142], "LDA": [132, 127, 161], "HSE06": [129, 99, 131]}, "C44_C55_C66_GPa": {"r²SCAN+rVV10": [84, 83, 117], "r²SCAN": [83, 77, 112], "PBEsol": [79, 78, 112], "LDA": [83, 86, 121], "HSE06": [86, 76, 113]}, "Hill_bulk_and_shear_moduli_GPa": {"r²SCAN+rVV10": [206, 104], "r²SCAN": [200, 101], "PBEsol": [202, 98], "LDA": [219, 104], "HSE06": [203, 103]}, "gap_eV": {"r²SCAN+rVV10": 4.35, "r²SCAN": 4.36, "PBEsol": 3.83, "LDA": 3.84, "HSE06": 5.5}, "lattice_constants_A": {"r²SCAN+rVV10": [5.277, 5.074, 5.104], "r²SCAN": [5.294, 5.084, 5.118], "PBEsol": [5.262, 5.063, 5.091], "LDA": [5.218, 5.029, 5.051], "HSE06": [5.275, 5.07, 5.103]}, "what_explains_them_in_r²SCAN+rVV10": {"volume_per_cation_site_A3": 34.16, "density_g_per_cm3": 5.937, "by_element": {"Y": {"coordination": 6.9, "bond_A": 2.258, "bader_charge_e": 2.23, "mean_born_charge_e": 3.92, "shift_against_O_pm_per_MV_per_cm": 1.13, "shift_against_O_pm_per_percent_of_strain": -1.84}, "Zr": {"coordination": 6.7, "bond_A": 2.144, "bader_charge_e": 2.68, "mean_born_charge_e": 5.34, "shift_against_O_pm_per_MV_per_cm": 0.91, "shift_against_O_pm_per_percent_of_strain": -1.1}, "O": {"coordination": 3.4, "bond_A": 2.148, "bader_charge_e": -1.35, "mean_born_charge_e": -2.68}, "H": {"coordination": 3.0, "bond_A": 2.16, "bader_charge_e": -0.65, "mean_born_charge_e": -0.96, "shift_against_O_pm_per_MV_per_cm": -0.77, "shift_against_O_pm_per_percent_of_strain": 1.32}}, "largest_shear_stress_that_the_held_shape_leaves_GPa": 0.4, "anions'_mean_polar_shift_A": 0.278, "vacancies'_and_guest_anions'_sites": [{"what": "H", "bonded_sites": ["Y", "Zr", "Zr"], "nearest_dopant_A": 2.0}, {"what": "H", "bonded_sites": ["Y", "Zr", "Zr"], "nearest_dopant_A": 2.0}], "effective_polar_frequency_per_cm": 310, "ions'_part_of_the_permittivity_33": {"linear": 22.4, "between fields of ±1 MV/cm": 22.4}, "with_the_ions_clamped": {"e33_C_per_m2": 0.62, "C33_GPa": 412}, "ions'_part_of_e33_C_per_m2": {"linear": -2.17, "between strains of ±0.5%": -2.17}}}, "tetragonal (P4₂/nmc)": {"mean_static_permittivity": {"r²SCAN+rVV10": 44.1, "r²SCAN": 51.9, "PBEsol": 46.5, "LDA": 36.9, "HSE06": 48.5}, "static_permittivity's_principal_values": {"r²SCAN+rVV10": [19.4, 54.9, 57.9], "r²SCAN": [19.2, 65.7, 70.8], "PBEsol": [20.9, 57.3, 61.4], "LDA": [21.7, 43.1, 45.8], "HSE06": [19.5, 60.1, 65.9]}, "mean_optical_permittivity": {"r²SCAN+rVV10": 5.07, "r²SCAN": 5.04, "PBEsol": 5.55, "LDA": 5.57, "HSE06": 4.71}, "Hill_bulk_and_shear_moduli_GPa": {"r²SCAN+rVV10": [189, 76]}, "gap_eV": {"r²SCAN+rVV10": 4.38, "r²SCAN": 4.4, "PBEsol": 3.76, "LDA": 3.67, "HSE06": 5.38}, "lattice_constants_A": {"r²SCAN+rVV10": [5.198, 5.093, 5.097], "r²SCAN": [5.224, 5.104, 5.108], "PBEsol": [5.174, 5.08, 5.085], "LDA": [5.107, 5.041, 5.048], "HSE06": [5.199, 5.087, 5.091]}, "share_of_Hf_and_Zr_with_eight_bonds_of_those_that_vacancies_allow": {"r²SCAN+rVV10": 0.97, "r²SCAN": 0.97, "PBEsol": 1.0, "LDA": 1.0, "HSE06": 0.97}, "what_explains_them_in_r²SCAN+rVV10": {"volume_per_cation_site_A3": 33.74, "density_g_per_cm3": 6.011, "by_element": {"Y": {"coordination": 7.7, "bond_A": 2.3, "bader_charge_e": 2.25, "mean_born_charge_e": 3.95, "shift_against_O_pm_per_MV_per_cm": 1.31}, "Zr": {"coordination": 6.7, "bond_A": 2.154, "bader_charge_e": 2.69, "mean_born_charge_e": 5.42, "shift_against_O_pm_per_MV_per_cm": 2.03}, "O": {"coordination": 3.4, "bond_A": 2.162, "bader_charge_e": -1.35, "mean_born_charge_e": -2.72}, "H": {"coordination": 2.8, "bond_A": 2.147, "bader_charge_e": -0.63, "mean_born_charge_e": -0.97, "shift_against_O_pm_per_MV_per_cm": -0.92}}, "largest_shear_stress_that_the_held_shape_leaves_GPa": 0.2, "anions'_mean_tetragonal_shift_along_a_b_c_A": [0.25, 0.0, 0.04], "vacancies'_and_guest_anions'_sites": [{"what": "H", "bonded_sites": ["Y", "Zr", "Zr", "Zr"], "nearest_dopant_A": 2.1}, {"what": "H", "bonded_sites": ["Zr", "Zr", "Zr", "Zr"], "nearest_dopant_A": 4.3}], "effective_polar_frequency_per_cm": 223, "ions'_part_of_the_permittivity_33": {"linear": 50.5, "between fields of ±1 MV/cm": 50.4}}}, "monoclinic (P2₁/c)": {"mean_static_permittivity": {"r²SCAN+rVV10": 19.1, "r²SCAN": 19.5, "PBEsol": 19.9, "LDA": 18.8, "HSE06": 18.8}, "static_permittivity's_principal_values": {"r²SCAN+rVV10": [15.9, 20.1, 21.4], "r²SCAN": [16.3, 20.4, 21.7], "PBEsol": [16.6, 20.8, 22.4], "LDA": [15.7, 19.7, 21.1], "HSE06": [16.0, 19.5, 20.8]}, "mean_optical_permittivity": {"r²SCAN+rVV10": 4.82, "r²SCAN": 4.79, "PBEsol": 5.24, "LDA": 5.23, "HSE06": 4.47}, "Hill_bulk_and_shear_moduli_GPa": {"r²SCAN+rVV10": [183, 88]}, "gap_eV": {"r²SCAN+rVV10": 4.27, "r²SCAN": 4.31, "PBEsol": 3.74, "LDA": 3.73, "HSE06": 5.44}, "lattice_constants_A": {"r²SCAN+rVV10": [5.326, 5.156, 5.222], "r²SCAN": [5.352, 5.175, 5.221], "PBEsol": [5.317, 5.15, 5.208], "LDA": [5.265, 5.109, 5.177], "HSE06": [5.338, 5.168, 5.199]}, "what_explains_them_in_r²SCAN+rVV10": {"angles_deg": [90.0, 90.0, 99.2], "volume_per_cation_site_A3": 35.39, "density_g_per_cm3": 5.731, "by_element": {"Y": {"coordination": 6.9, "bond_A": 2.244, "bader_charge_e": 2.22, "mean_born_charge_e": 3.86, "shift_against_O_pm_per_MV_per_cm": 0.51}, "Zr": {"coordination": 6.7, "bond_A": 2.14, "bader_charge_e": 2.68, "mean_born_charge_e": 5.26, "shift_against_O_pm_per_MV_per_cm": 0.57}, "O": {"coordination": 3.4, "bond_A": 2.146, "bader_charge_e": -1.35, "mean_born_charge_e": -2.64}, "H": {"coordination": 2.9, "bond_A": 2.138, "bader_charge_e": -0.64, "mean_born_charge_e": -0.91, "shift_against_O_pm_per_MV_per_cm": 0.03}}, "vacancies'_and_guest_anions'_sites": [{"what": "H", "bonded_sites": ["Y", "Zr", "Zr"], "nearest_dopant_A": 2.0}, {"what": "H", "bonded_sites": ["Y", "Zr", "Zr"], "nearest_dopant_A": 2.0}], "effective_polar_frequency_per_cm": 356, "ions'_part_of_the_permittivity_33": {"linear": 15.1, "between fields of ±1 MV/cm": 15.2}}}}, "changes": {"from": "ZrO2, stress-free", "the polar phase's mean static permittivity": {"r²SCAN+rVV10": -0.3, "r²SCAN": -0.3, "PBEsol": -0.5, "LDA": -0.2, "HSE06": -0.3, "methods_agree_on_the_sign": "too close to tell"}, "the polar phase's e33, in C/m²": {"r²SCAN+rVV10": 0.11, "r²SCAN": 0.12, "PBEsol": 0.11, "LDA": 0.1, "HSE06": 0.15, "methods_agree_on_the_sign": "yes"}, "the polar phase's d33 with its plane clamped, in pm/V": {"r²SCAN+rVV10": 0.17, "r²SCAN": 0.23, "PBEsol": 0.18, "LDA": 0.16, "HSE06": 0.27, "methods_agree_on_the_sign": "yes"}, "the tetragonal phase's mean static permittivity": {"r²SCAN+rVV10": -4.6, "r²SCAN": -4.9, "PBEsol": -5.0, "LDA": -3.3, "HSE06": -3.8, "methods_agree_on_the_sign": "yes"}, "the monoclinic phase's mean static permittivity": {"r²SCAN+rVV10": -0.7, "r²SCAN": -0.6, "PBEsol": -0.7, "LDA": -0.7, "HSE06": -0.4, "methods_agree_on_the_sign": "yes"}}, "r²SCAN+rVV10_structure_of_the_polar_phase": {"cell_A": [[10.555, 0.0, 0.0], [0.0, 10.147, 0.0], [0.0, 0.0, 10.207]], "fractional_positions": {"Y": "0.9873 0.9930 0.9951; 0.7617 0.4914 0.7470", "Zr": "0.9853 0.9906 0.5009; 0.0159 0.7561 0.7493; 0.0161 0.7583 0.2492; 0.9840 0.4910 0.9986; 0.9839 0.4919 0.4999; 0.0134 0.2596 0.7490; 0.0138 0.2636 0.2567; 0.7648 0.9906 0.7472; 0.7675 0.9927 0.2509; 0.7368 0.7639 0.0072; 0.7357 0.7592 0.4979; 0.7659 0.4922 0.2493; 0.7345 0.2583 0.0000; 0.7334 0.2561 0.4990; 0.4836 0.9918 0.0000; 0.4839 0.9906 0.4997; 0.5099 0.7611 0.7489; 0.5148 0.7586 0.2497; 0.4871 0.4918 0.0018; 0.4862 0.4886 0.5018; 0.5151 0.2558 0.7500; 0.5158 0.2576 0.2503; 0.2618 0.9901 0.7520; 0.2647 0.9905 0.2514; 0.2347 0.7566 0.0003; 0.2343 0.7569 0.4996; 0.2659 0.4908 0.7489; 0.2668 0.4915 0.2508; 0.2399 0.2627 0.9993; 0.2352 0.2568 0.4997", "O": "0.8601 0.8528 0.8712; 0.8848 0.8537 0.6234; 0.8673 0.8568 0.3750; 0.8791 0.8499 0.1281; 0.9352 0.5936 0.8245; 0.8215 0.5933 0.5583; 0.9357 0.5880 0.3149; 0.8131 0.5873 0.0642; 0.8712 0.3472 0.8779; 0.8848 0.3530 0.6207; 0.8658 0.3554 0.3741; 0.8873 0.3571 0.1261; 0.9295 0.0894 0.8033; 0.8138 0.0854 0.5625; 0.9364 0.0902 0.3173; 0.8161 0.0967 0.0765; 0.6132 0.8869 0.8760; 0.6328 0.8892 0.6253; 0.6148 0.8924 0.3752; 0.6333 0.8974 0.1260; 0.5750 0.6508 0.5825; 0.6837 0.6606 0.3177; 0.5680 0.6608 0.0691; 0.6110 0.3890 0.8770; 0.6280 0.3839 0.6196; 0.6167 0.3941 0.3729; 0.6356 0.3930 0.1250; 0.6800 0.1548 0.8229; 0.5672 0.1526 0.5731; 0.6816 0.1587 0.3207; 0.5628 0.1593 0.0709; 0.3646 0.8558 0.8744; 0.3835 0.8552 0.6246; 0.3656 0.8548 0.3744; 0.3856 0.8575 0.1240; 0.4406 0.5898 0.8214; 0.3211 0.5912 0.5719; 0.4347 0.5908 0.3220; 0.3180 0.5894 0.0717; 0.3648 0.3566 0.8742; 0.3832 0.3536 0.6243; 0.3663 0.3561 0.3744; 0.3864 0.3568 0.1247; 0.4284 0.0904 0.8222; 0.3154 0.0898 0.5725; 0.4321 0.0907 0.3222; 0.3100 0.0909 0.0713; 0.1201 0.8840 0.8694; 0.1346 0.8932 0.6223; 0.1161 0.8930 0.3748; 0.1380 0.8897 0.1270; 0.1866 0.6547 0.8209; 0.0703 0.6567 0.5716; 0.1842 0.6579 0.3217; 0.0681 0.6568 0.0715; 0.1176 0.3923 0.8757; 0.1355 0.3922 0.6255; 0.1170 0.3948 0.3761; 0.1361 0.3869 0.1261; 0.1738 0.1512 0.8347; 0.0679 0.1593 0.5682; 0.1823 0.1601 0.3176", "H": "0.6789 0.6696 0.8310; 0.0695 0.1706 0.0812"}}, "run_times": ["one phase's search with PET-MAD, and its r²SCAN+rVV10 relaxations in our DFT code, 6 runs (96 atoms): 510 to 3,367 s each on 8 vCPUs (AMD EPYC, Intel Xeon).", "r²SCAN+rVV10 relaxations and responses to fields and strains, for 3 phases, in our DFT code (96 atoms): 3,120 s on 16 vCPUs (Intel Xeon 6975P-C).", "the phases relaxed again in r²SCAN, in our DFT code, with steps from PET-MAD (96 atoms): 220 s on 8 vCPUs (AMD EPYC).", "r²SCAN relaxations and responses to fields and strains, for 3 phases, in our DFT code (96 atoms): 1,866 s on 16 vCPUs (Intel Xeon).", "the phases relaxed again in PBEsol, in our DFT code, with steps from PET-MAD (96 atoms): 326 s on 8 vCPUs (Intel Xeon).", "PBEsol relaxations and responses to fields and strains, for 3 phases, in our DFT code (96 atoms): 1,340 s on 16 vCPUs (AMD EPYC 9755).", "the phases relaxed again in LDA, in our DFT code, with steps from PET-MAD (96 atoms): 380 s on 8 vCPUs (Intel Xeon).", "LDA relaxations and responses to fields and strains, for 3 phases, in our DFT code (96 atoms): 1,217 s on 16 vCPUs (AMD EPYC 9755).", "HSE06 relaxations and responses to fields and strains, for 3 phases, in our DFT code (96 atoms): 323 s on one H100."]}